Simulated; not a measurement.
{"formula": "Ba2ZnGe3", "space_group": "P6_3/mmc", "property": "relaxed structure and formation energy", "method": {"name": "r²SCAN", "program": "dft", "known_error": "On alloys and other crystals with few anions or none in our tests, it missed measured formation enthalpies by 0.05 eV per atom and volumes by 1.5% on average. Its competing phases and elements may have used any of our builds. Put on one zero, their energies agreed within 0.13 meV per atom in nine of ten, but about one magnetic run in fifty ended in another state."}, "notes": ["A learned potential took the relaxation's first steps, and DFT finished it. No distortion of lower symmetry was looked for, except any that an order of spins or orbitals brings, so the crystal may be unstable against one.", "The hull is built from a list of measured and predicted phases of these elements, in the same method. Most of those were relaxed by a learned potential and then loosely by DFT, which in a few left the potential's cell as it was.", "The states at the Fermi level are averaged over about 0.1 eV.", "A label such as Ge1 counts that element's sites, in the structure's order.", "The formation energy is relative to bcc Ba, hcp Zn and diamond Ge."], "values": {"formation_energy_eV_per_atom": -0.605, "energy_above_hull_meV_per_atom": 18, "cohesive_energy_eV_per_atom": 3.47, "band_gap_eV": 0.0, "states_at_fermi_level_per_eV_per_atom": 0.15, "unenhanced_sommerfeld_coefficient_mJ_per_K2_per_mol_of_atoms": 0.36, "density_g_per_cm3": 5.56, "volume_Å3_per_atom": 27.76, "magnetic_order": "none", "dimensions_of_bonding": 3, "is_polar": false, "nearest_neighbours_Å": {"Zn–Ge": 2.52, "Ge–Ge": 2.67, "Ba–Ge": 3.31}, "neighbours": {"Ba": "6 Ge (3 at 3.31 and 3 at 3.52 Å) and 3 Zn at 3.52 Å [3 more Ge at 3.96 Å]", "Zn": "3 Ge at 2.52 Å and 6 Ba at 3.52 Å", "Ge1": "3 Zn at 2.52 Å and 6 Ba at 3.52 Å", "Ge2": "3 Ge at 2.67 Å and 3 Ba at 3.31 Å [3 more Ba at 3.96 Å]"}, "lowest_mixture_of_other_formulas": [{"formula": "Ba3Zn2Ge4", "space_group": "C2/m", "share_of_atoms": 0.75, "formation_energy_eV_per_atom": -0.62, "structure_is_from": "Alexandria"}, {"formula": "BaGe2", "space_group": "Pnma", "share_of_atoms": 0.25, "formation_energy_eV_per_atom": -0.631, "structure_is_from": "the Materials Project"}], "energy_above_that_mixture_meV_per_atom": 18}, "structure": {"cell": {"a": 4.36, "c": 20.239}, "sites": [["Ba", "4e", 0, 0, 0.1286], ["Zn", "2c", "1/3", "2/3", 0.25], ["Ge", "2d", "1/3", "2/3", 0.75], ["Ge", "4f", "1/3", "2/3", 0.0222]], "relaxed_in": "r²SCAN", "before_relaxation": {"source": "a calculated one, made by putting other elements into a structure from the Materials Project or the Crystallography Open Database and relaxing it with the learned potential PET-OMat", "space_group": "P6_3/mmc", "cell": {"a": 4.44, "c": 20.036}, "sites": [["Ba", "4e", 0, 0, 0.1268], ["Zn", "2c", "1/3", "2/3", 0.25], ["Ge", "2d", "1/3", "2/3", 0.75], ["Ge", "4f", "1/3", "2/3", 0.0203]]}}, "notes_on_the_results": {"notes": ["Another structure of this formula, one from Alexandria in space group Fmmm, lies 1 meV per atom above the crystal, which counts as a tie, and has nearly the same volume.", "No moments survive from a start with parallel spins.", "It has no gap, as the valence and conduction bands overlap, by at least 0.24 eV."]}, "run_times": {"relaxation_and_ground_state": ["r²SCAN single point, 4 runs (12 atoms): from 10 s (128 k-points, light settings) to 20 s (432 k-points) on 4 vCPUs (AMD EPYC), summing to 66 s.", "r²SCAN relaxation (12 atoms, 162 k-points, 6 steps): 11 s on 16 vCPUs (AMD EPYC).", "r²SCAN single point with band energies, 2 runs (12 atoms, 162 k-points): 11 s (bands at 90 k-points) and 21 s (bands at 192 k-points) on 16 vCPUs (AMD EPYC).", "r²SCAN single point with band energies, 2 runs (12 atoms, 162 k-points): 16 s (bands at 19 k-points) and 20 s (bands at 15 k-points) on 4 vCPUs (AMD EPYC).", "Together these used 18 vCPU-minutes."]}}